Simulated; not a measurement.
{"material": "amorphous SiO₂/largely crystalline HfO₂ with an oxide layer of 75% Zr and 25% Mg", "family": "dipole layers between amorphous silica and largely crystalline hafnia", "design": {"dopant": "Mg", "codopant": "Zr", "share": 75}, "added_cations_1e14_per_cm2": {"Mg": 1.81, "Zr": 5.44}, "method": "Learned potentials made this structure. NEP89 quenched the two films, and PET-MAD relaxed them, and then, with every mass set to 25 u, melted the middle of the stack at 5000 K, held it at 3200 K for 4.5 ps, cooled it to 1400 K in 9 ps and then to 100 K, and relaxed it. r²SCAN at 500 eV (PAW, Γ point, dipole correction) then relaxed it for up to 12 steps, towards 0.12 eV/Å. Atoms tagged 0 stayed where the potentials put them, and those tagged 2 moved as one body. The undoped stacks' and crystalline oxides' values were calculated beforehand in the DFT code, with the same PAW files. A threshold shift is the vacuum step of a blank, which is the same stack with a layer of HfO₂, less this stack's.", "check_against_measurements": "This method missed its check: for six elements, differences between mean shifts were 0.32 V off, where 0.25 was allowed and predicting no change gives 0.44. That supports a large change's direction, and not its size. The other quantities are unchecked. No measured shift was compared for Zr.", "limits": "There is no silicon channel, gate metal or fixed charge, and the layer was put at the interface by hand. The potentials have no explicit long-range electrostatics. PET-MAD's energies favour large dipoles more than r²SCAN's do, so it probably exaggerates differences between layers. The slab's free faces can set its gap. The melt's height is fixed by an assumed volume for each oxide, which the added thickness mostly repeats.", "note": "This is one small glass. Its step scatters from glass to glass by 0.6 to 1.2 V, depending on the layer, so only the mean of many is a prediction. A state's shares are as the DFT code divides it among the atoms, and another division would give other shares.", "zero_of_the_shifts": "The blank only adds HfO₂ to HfO₂, which should shift nothing, yet its vacuum step lies 0.26 ± 0.05 V from that of the stack with no layer, for an unknown cause. So the zero of these shifts is unsure by about that much, and those from the blank were mostly more negative than the measured ones. This layer's mean shift is negative from the blank and positive from the stack with no layer, so the calculation doesn't show which way it moves a threshold.", "threshold_shift_of_all_cells_V": {"mean": -0.092, "standard_error": 0.061, "cells": 128, "mean_from_the_stack_with_no_layer": 0.173}, "r2SCAN": {"vacuum_step_hafnia_less_silica_eV": -1.677, "slab_gap_eV": 3.639, "highest_filled_state_shares": {"O": 0.94, "Si": 0.05, "Hf": 0.0, "Zr": 0.0, "Mg": 0.01}, "lowest_empty_state_shares": {"O": 0.4, "Si": 0.0, "Hf": 0.32, "Zr": 0.27, "Mg": 0.01}, "threshold_shift_V": 0.793, "largest_force_left_eV_per_angstrom": 1.146, "dopants": {"Mg": {"effective_coordination_number": 4.3, "oxygen_bond_angstrom": 1.997, "share_of_its_oxygens_on_Si": 0.33, "share_of_its_oxygens_on_Hf": 0.56}, "Zr": {"effective_coordination_number": 4.86, "oxygen_bond_angstrom": 2.046, "share_of_its_oxygens_on_Si": 0.21, "share_of_its_oxygens_on_Hf": 0.67}}, "Si_O_Si_bridges": 43, "oxygens_on_one_Si": 10, "O_O_bonds": 0}, "structure_from_the_learned_potentials": {"cell_angstrom": [10.5, 10.5, 29.0], "elements": "O Si O O O O Si O O O Si O O Si O O Si Si Si O O Si O O O Si Si O Si O O O Si O O Si Si O O Si O Si O Si O O O O Si Si O O Si O O Si O O Si O O O O O O O Si O O O Si O O O Hf O O O O O Hf O O Hf O O Hf O O O Hf O O O Hf O O O Hf O Hf O O O O O O O O O O O Hf O O Hf Hf Hf O O Hf O O Hf Hf Hf Hf Hf Hf Hf O O O Hf Hf Hf O O O O O O Hf O O O O O O Zr O Mg O Zr Zr Zr Mg O Zr O O O O O Zr O", "tags": "0100100010110011011101001011001101001001100010000001001000010111011011111122122211121122122121122121112221121222221121222221212221111111211112121111111111111111111111", "positions_angstrom": [[7.891, 5.193, 6.417], [9.245, 1.431, 10.708], [6.822, 0.282, 8.146], [1.609, 0.13, 8.097], [1.99, 1.297, 10.309], [0.536, 1.276, 5.975], [8.693, 3.921, 7.081], [8.406, 7.182, 8.118], [5.415, 8.774, 12.064], [0.491, 7.145, 8.01], [9.059, 4.725, 10.148], [7.837, 1.706, 9.954], [2.058, 3.404, 5.467], [9.74, 7.282, 9.056], [9.442, 6.287, 10.268], [6.972, 8.75, 9.986], [4.563, 2.6, 8.355], [4.199, 8.972, 10.975], [1.576, 4.86, 11.083], [7.629, 4.424, 10.798], [5.439, 8.671, 7.85], [9.499, 8.947, 11.48], [3.94, 5.146, 5.328], [1.858, 6.798, 5.737], [2.437, 5.551, 9.93], [4.308, 0.776, 6.026], [6.092, 5.008, 11.063], [2.878, 9.21, 11.844], [6.03, 9.64, 9.0], [7.02, 7.79, 5.944], [1.634, 7.404, 14.678], [6.452, 6.508, 11.549], [7.302, 1.797, 8.412], [9.93, 8.631, 9.944], [4.41, 7.724, 5.582], [0.564, 7.515, 6.414], [6.737, 8.056, 11.461], [9.622, 7.086, 5.786], [4.414, 2.258, 5.278], [3.114, 2.18, 11.077], [9.475, 2.431, 11.942], [1.221, 1.483, 8.899], [6.127, 2.892, 8.453], [3.434, 6.524, 6.064], [5.398, 4.117, 12.155], [3.928, 3.719, 7.401], [5.436, 10.142, 5.669], [4.317, 1.161, 7.618], [8.194, 6.815, 6.537], [3.628, 3.622, 5.812], [8.135, 2.38, 7.128], [1.145, 5.521, 12.488], [0.884, 2.815, 6.396], [3.536, 6.479, 7.674], [10.182, 1.504, 9.378], [1.424, 10.497, 6.475], [8.848, 4.271, 8.641], [2.868, 0.084, 5.739], [5.616, 8.594, 6.233], [0.078, 4.204, 10.616], [0.703, 9.109, 6.156], [2.4, 3.198, 15.177], [2.21, 3.458, 11.674], [4.771, 10.11, 9.938], [10.112, 3.799, 6.307], [3.977, 2.731, 9.826], [3.815, 6.227, 9.287], [1.507, 2.741, 7.912], [5.118, 5.326, 9.713], [8.177, 8.291, 12.17], [1.583, 6.816, 16.227], [3.959, 7.646, 10.062], [4.159, 9.994, 16.331], [4.858, 1.466, 17.816], [10.114, 0.702, 22.193], [8.366, 10.086, 21.906], [3.143, 1.126, 19.969], [6.614, 9.764, 23.718], [8.365, 7.362, 21.714], [8.362, 2.112, 21.706], [0.028, 3.701, 12.992], [1.384, 10.184, 18.617], [5.14, 4.434, 17.008], [4.863, 8.616, 23.295], [4.851, 2.074, 15.149], [8.053, 6.766, 14.896], [1.363, 8.618, 23.298], [1.362, 4.839, 21.908], [0.374, 3.274, 18.509], [4.863, 10.087, 21.903], [8.363, 3.363, 23.292], [2.827, 5.818, 16.441], [8.364, 4.837, 21.906], [5.156, 6.684, 18.11], [8.1, 0.213, 19.243], [3.114, 2.071, 23.662], [3.118, 7.322, 23.671], [9.615, 5.76, 19.91], [6.613, 5.951, 22.197], [7.546, 1.119, 17.575], [8.538, 7.544, 19.609], [3.592, 8.894, 19.294], [4.861, 4.838, 21.907], [6.61, 7.323, 23.666], [6.612, 2.071, 23.66], [8.393, 4.041, 17.313], [1.572, 8.102, 17.258], [4.86, 7.363, 21.711], [10.227, 2.772, 14.782], [4.861, 2.112, 21.706], [10.11, 2.07, 23.665], [1.363, 10.088, 21.905], [3.113, 0.702, 22.191], [1.36, 7.365, 21.716], [3.329, 6.48, 20.078], [3.817, 2.993, 16.54], [8.365, 8.615, 23.297], [4.963, 2.362, 19.669], [3.112, 9.764, 23.718], [1.36, 2.115, 21.708], [4.862, 3.363, 23.292], [10.115, 9.762, 23.722], [10.111, 7.32, 23.674], [3.458, 5.5, 18.299], [10.113, 5.953, 22.2], [10.13, 5.049, 18.144], [1.362, 3.365, 23.294], [6.615, 0.7, 22.19], [3.112, 5.953, 22.199], [3.352, 10.439, 18.006], [10.329, 8.342, 19.886], [3.442, 3.582, 18.777], [6.91, 8.931, 19.669], [5.234, 7.793, 19.759], [1.172, 1.657, 19.353], [1.661, 7.912, 19.47], [6.612, 4.511, 23.72], [6.438, 0.948, 20.093], [1.591, 0.153, 14.326], [2.298, 1.637, 17.298], [6.722, 6.297, 20.057], [10.112, 4.51, 23.722], [1.229, 1.647, 15.52], [3.111, 4.511, 23.722], [8.216, 6.595, 17.812], [9.921, 0.865, 19.989], [9.283, 5.027, 13.453], [9.355, 0.027, 11.494], [0.065, 8.391, 12.611], [1.798, 8.981, 13.439], [6.306, 3.749, 19.476], [0.089, 9.531, 17.188], [10.207, 0.951, 16.687], [9.838, 6.793, 14.198], [6.698, 5.089, 18.143], [8.71, 2.29, 16.252], [5.035, 2.645, 13.272], [0.146, 5.974, 16.171], [5.963, 0.616, 16.117], [6.712, 9.378, 15.674], [1.408, 6.019, 18.628], [3.893, 1.521, 12.262], [9.811, 8.591, 15.525], [8.799, 9.177, 18.06], [8.052, 8.148, 16.289], [7.38, 1.717, 15.036]]}, "structure_after_r2SCAN": {"cell_angstrom": [10.5, 10.5, 29.0], "elements": "O Si O O O O Si O O O Si O O Si O O Si Si Si O O Si O O O Si Si O Si O O O Si O O Si Si O O Si O Si O Si O O O O Si Si O O Si O O Si O O Si O O O O O O O Si O O O Si O O O Hf O O O O O Hf O O Hf O O Hf O O O Hf O O O Hf O O O Hf O Hf O O O O O O O O O O O Hf O O Hf Hf Hf O O Hf O O Hf Hf Hf Hf Hf Hf Hf O O O Hf Hf Hf O O O O O O Hf O O O O O O Zr O Mg O Zr Zr Zr Mg O Zr O O O O O Zr O", "tags": "0100100010110011011101001011001101001001100010000001001000010111011011111122122211121122122121122121112221121222221121222221212221111111211112121111111111111111111111", "positions_angstrom": [[7.891, 5.193, 6.417], [9.244, 1.617, 10.744], [6.822, 0.282, 8.146], [1.609, 0.13, 8.097], [2.033, 1.252, 10.283], [0.536, 1.276, 5.975], [8.693, 3.921, 7.081], [8.406, 7.182, 8.118], [5.423, 8.809, 12.05], [0.491, 7.145, 8.01], [9.084, 4.761, 10.138], [7.847, 1.809, 9.944], [2.058, 3.404, 5.467], [9.74, 7.282, 9.056], [9.452, 6.33, 10.282], [7.004, 8.79, 9.985], [4.563, 2.6, 8.355], [4.18, 8.975, 10.981], [1.677, 4.825, 11.042], [7.642, 4.478, 10.78], [5.439, 8.671, 7.85], [9.443, 9.114, 11.331], [3.94, 5.146, 5.328], [1.858, 6.798, 5.737], [2.484, 5.524, 9.854], [4.308, 0.776, 6.026], [6.107, 5.062, 11.011], [2.866, 9.211, 11.876], [6.03, 9.64, 9.0], [7.02, 7.79, 5.944], [1.068, 7.703, 14.539], [6.479, 6.541, 11.567], [7.302, 1.797, 8.412], [9.849, 8.716, 9.829], [4.41, 7.724, 5.582], [0.564, 7.515, 6.414], [6.72, 8.079, 11.433], [9.622, 7.086, 5.786], [4.414, 2.258, 5.278], [3.15, 2.142, 11.059], [9.517, 2.594, 11.987], [1.221, 1.483, 8.899], [6.127, 2.892, 8.453], [3.434, 6.524, 6.064], [5.332, 4.23, 12.088], [3.928, 3.719, 7.401], [5.436, 10.142, 5.669], [4.317, 1.161, 7.618], [8.194, 6.815, 6.537], [3.628, 3.622, 5.812], [8.135, 2.38, 7.128], [1.325, 5.55, 12.422], [0.884, 2.815, 6.396], [3.536, 6.479, 7.674], [10.203, 1.59, 9.423], [1.424, 10.497, 6.475], [8.848, 4.271, 8.641], [2.868, 0.084, 5.739], [5.616, 8.594, 6.233], [0.109, 4.279, 10.633], [0.703, 9.109, 6.156], [1.41, 3.54, 14.635], [2.284, 3.425, 11.608], [4.748, 10.09, 9.918], [10.112, 3.799, 6.307], [3.992, 2.737, 9.814], [3.846, 6.232, 9.262], [1.507, 2.741, 7.912], [5.187, 5.386, 9.651], [8.189, 8.36, 12.132], [0.848, 7.122, 16.043], [3.952, 7.636, 10.086], [3.53, 10.258, 16.215], [4.039, 1.921, 17.519], [9.316, 1.265, 21.862], [7.568, 10.649, 21.575], [2.339, 1.622, 19.652], [5.816, 10.327, 23.387], [7.567, 7.925, 21.383], [7.563, 2.676, 21.376], [-0.017, 4.08, 13.011], [0.597, 10.613, 18.299], [4.442, 4.785, 16.544], [4.065, 9.179, 22.964], [3.892, 2.414, 14.945], [7.377, 7.176, 14.534], [0.564, 9.181, 22.968], [0.564, 5.402, 21.578], [-0.378, 3.735, 18.159], [4.065, 10.65, 21.572], [7.564, 3.926, 22.962], [1.972, 5.944, 16.228], [7.566, 5.4, 21.576], [4.266, 7.079, 17.798], [7.303, 0.653, 18.899], [2.316, 2.634, 23.331], [2.32, 7.885, 23.34], [8.773, 6.248, 19.552], [5.815, 6.514, 21.866], [6.726, 1.556, 17.234], [7.702, 7.999, 19.242], [2.766, 9.411, 19.094], [4.063, 5.402, 21.576], [5.812, 7.886, 23.335], [5.814, 2.634, 23.329], [7.593, 4.476, 16.98], [0.87, 8.476, 17.005], [4.061, 7.926, 21.38], [9.393, 3.162, 14.634], [4.063, 2.676, 21.376], [9.312, 2.633, 23.334], [0.564, 10.651, 21.575], [2.315, 1.265, 21.86], [0.562, 7.928, 21.385], [2.515, 6.984, 19.806], [2.875, 3.572, 16.092], [7.566, 9.178, 22.966], [4.176, 2.83, 19.322], [2.314, 10.327, 23.388], [0.562, 2.678, 21.378], [4.064, 3.926, 22.961], [9.317, 10.325, 23.391], [9.312, 7.883, 23.344], [2.597, 5.906, 18.12], [9.314, 6.516, 21.869], [9.316, 5.487, 17.831], [0.563, 3.929, 22.964], [5.817, 1.263, 21.86], [2.314, 6.517, 21.868], [2.581, 10.904, 17.745], [9.48, 8.854, 19.55], [2.637, 4.002, 18.407], [6.069, 9.429, 19.306], [4.418, 8.268, 19.408], [0.373, 2.123, 19.002], [0.823, 8.42, 19.181], [5.814, 5.075, 23.389], [5.683, 1.476, 19.748], [0.972, 0.348, 14.256], [1.508, 2.094, 16.955], [5.913, 6.828, 19.735], [9.314, 5.074, 23.392], [0.378, 1.914, 15.283], [2.313, 5.075, 23.391], [7.297, 7.099, 17.431], [9.106, 1.372, 19.636], [9.201, 5.488, 13.103], [9.215, 0.163, 11.453], [0.038, 8.607, 12.425], [1.664, 9.239, 13.399], [5.425, 4.292, 19.139], [-0.684, 9.905, 16.901], [9.36, 1.302, 16.452], [9.18, 7.341, 13.889], [5.854, 5.54, 17.733], [7.898, 2.729, 15.915], [5.069, 2.763, 13.196], [-0.646, 6.429, 15.96], [5.122, 1.056, 15.877], [6.017, 9.928, 15.282], [0.594, 6.473, 18.381], [4.052, 1.475, 12.159], [9.099, 9.052, 15.198], [7.965, 9.616, 17.695], [7.285, 8.636, 15.878], [6.373, 2.432, 14.711]]}, "run_times": ["melt and quench of 2 cells with the learned potential PET-MAD, 64 runs (166 atoms): 2,265 to 5,915 s each on 4 vCPUs (AMD EPYC, Intel Xeon).", "r²SCAN relaxation, 128 runs (166 atoms): 116 to 1,186 s each on 16 vCPUs (AMD EPYC, Intel Xeon).", "HSE06 single point, 4 runs (166 atoms): 663 to 795 s each on 16 vCPUs (AMD EPYC, Intel Xeon)."]}